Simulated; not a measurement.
{"formula": "C12H17NO4", "space_group": "P-1", "property": "spin–orbit splittings at the band edges", "method": {"name": "r²SCAN with spin–orbit coupling", "program": "dft", "known_error": "In our tests on 11 semiconductors with no atom heavier than tellurium, r²SCAN's split-off energies were typically 5% under the measured ones (in Carrier and Wei, arXiv:cond-mat/0403409), while its gaps are usually too narrow, and its spin splittings have had only one test against measurement (Sakano et al., arXiv:1205.3005)."}, "notes": ["The bands, and so the gap, were made self-consistent with spin–orbit coupling, with no atom moved.", "The crystal has an inversion, which with time reversal keeps every level twofold, so no band's spins are split.", "Coordinates of k are in the reciprocal axes of the conventional cell.", "The remaining notes are on the crystal's structure and ground state.", "In a crystal of molecules, the gap in r²SCAN+rVV10 was typically 35 to 45% narrower than by G₀W₀ in our tests."], "values": {"r²SCAN_gap_without_the_coupling_eV": 2.49, "r²SCAN_gap_with_the_coupling_eV": 2.49, "valence_top_at": "zone-boundary point k = (0.5, 0, −0.5)", "conduction_bottom_at": "zone-boundary point k = (−0.5, 0.5, 0.5)", "valence_spin_splitting_meV": 0, "valence_spin_splitting_coefficient_α_eV_Å": 0, "conduction_spin_splitting_meV": 0, "conduction_spin_splitting_coefficient_α_eV_Å": 0}, "structure": {"cell": {"a": 5.345, "b": 9.916, "c": 11.035, "alpha": 94.27, "beta": 104.73, "gamma": 98.3}, "sites": [["C", "2i", 0.0993, 0.2761, 0.4012], ["C", "2i", 0.0937, -0.0004, 0.6967], ["C", "2i", 0.1067, 0.0765, 0.2636], ["C", "2i", 0.1003, 0.8014, 0.5601], ["C", "2i", 0.1187, 0.8853, 0.1223], ["C", "2i", 0.2035, 0.2142, 0.3141], ["C", "2i", 0.1896, 0.6987, 0.9772], ["C", "2i", 0.1951, 0.9383, 0.6076], ["C", "2i", 0.2645, 0.5045, 0.8361], ["C", "2i", 0.279, 0.8478, 0.0346], ["C", "2i", 0.3391, 0.6566, 0.8843], ["C", "2i", 0.4109, 0.4602, 0.7435], ["H", "2i", -0.0209, 0.6812, 0.929], ["H", "2i", 0.0889, 0.124, 0.9288], ["H", "2i", 0.0533, 0.4785, 0.7907], ["H", "2i", 0.1694, 0.3824, 0.4399], ["H", "2i", 0.1677, 0.1064, 0.7323], ["H", "2i", 0.1352, 0.8189, 0.1979], ["H", "2i", 0.2142, 0.6323, 0.053], ["H", "2i", 0.2634, 0.9156, 0.9602], ["H", "2i", 0.3051, 0.444, 0.9159], ["H", "2i", 0.3025, 0.7187, 0.8055], ["H", "2i", 0.3601, 0.2701, 0.2826], ["H", "2i", 0.3489, 0.9956, 0.5755], ["H", "2i", 0.3506, 0.5072, 0.6558], ["H", "2i", 0.3767, 0.5051, 0.2166], ["H", "2i", 0.4648, 0.2847, 0.6678], ["H", "2i", 0.4855, 0.8628, 0.0878], ["H", "2i", 0.4495, 0.3183, 0.0697], ["O", "2i", 0.1741, 0.6135, 0.4476], ["O", "2i", 0.2158, 0.0258, 0.1772], ["O", "2i", 0.3544, 0.3147, 0.7187], ["O", "2i", 0.3502, 0.8151, 0.4189], ["N", "2i", 0.2127, 0.739, 0.4702]], "relaxed_in": "r²SCAN+rVV10", "starting_structure": "a measured one from the Crystallography Open Database"}, "ground_state": {"method": "r²SCAN+rVV10", "program": "dft", "energy_above_hull_meV_per_atom": 251, "magnetic_order": "none"}, "notes_on_the_results": {"notes": ["Without the coupling, neither edge is a threefold level that lies clear of the other bands, so no split-off energy is given.", "The remaining notes are on the crystal's structure and ground state.", "Its volume ends 7% smaller than in the measured structure from which it began. The calculation leaves out thermal and zero-point expansion."]}, "run_times": {"this_property": ["r²SCAN single point, 2 runs (68 atoms): 6 s (20 k-points) and 14 s (84 k-points) on 16 vCPUs (AMD EPYC).", "r²SCAN single point with band energies, 2 runs (68 atoms, 20 k-points): 11 s (bands at 30 k-points) and 60 s (bands at 76 k-points) on 16 vCPUs.", "r²SCAN+SOC single point with band energies (68 atoms, 20 k-points, with a search for the band edges over many further k-points): 19 s on 16 vCPUs (AMD EPYC).", "Together these used 29 vCPU-minutes."]}}